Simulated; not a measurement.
{"title": "Ga in place of Al, by its depth in AlN(10-10)", "sort": "surface segregation", "process": "epitaxy on AlN from the vapour, or its doping, pretreatment or contamination", "equation": "Ga (deep) + Al (shallow) → Ga (shallow) + Al (deep)", "surface": "AlN(10-10): the unreconstructed m-plane. It is clean.", "series": [{"series": "surface segregation, as the dopant changes (its sublattice: cation sites; crystal: AlN; face: (10-10); cover: none)", "what_changes": "the dopant", "here": "Ga"}, {"series": "surface segregation, as the face changes (dopant: Ga; its sublattice: cation sites; crystal: AlN; cover: none)", "what_changes": "the face", "here": "(10-10)"}, {"series": "surface segregation, as the crystal changes (dopant: Ga; its sublattice: cation sites; face: (10-10); cover: none)", "what_changes": "the crystal", "here": "AlN"}], "method": {"slab": "The slab has 10 atomic layers, and was built at the bulk's r²SCAN+rVV10 lattice constants. Its lowest two layers are held, as is the underside's ending of H. The top's reconstruction and cover were chosen, and weren't tested against others. The dopant was relaxed from the lattice's sites. No other form, such as an interstitial, was searched for. For this record DFT relaxed all but the 48 held atoms of the slab's 176 (Al₇₉GaN₈₀H₁₆), in a periodic cell of 12.42 by 9.95 Å at 90° (1.23 nm²) that is 25 Å high.", "dft": "Plane-wave PAW DFT in our DFT code, with a cutoff of 510 eV (around which the plane waves fade out), a 2×2 mesh of k-points shifted from Γ by 0.5 and 0.5 of a step, Gaussian smearing of 0.02 eV and a dipole correction. Structures were converged on r²SCAN+rVV10's own forces, to 0.03 eV/Å unless a doubt says otherwise, by our optimiser, in which a learned potential only chooses the next point. Each energy is then a single point with a search for lower electronic states, magnetic ones included. The values in HSE06-D3(BJ), rev-vdW-DF2, RPBE and ωB97M-V are such single points on r²SCAN+rVV10's structures, and not those methods' own minima or saddles. RPBE has no dispersion term, so can put a state that dispersion binds, as it does a large adsorbed molecule, far too high.", "search": "Each slab was relaxed by DFT from the built lattice, with no search for rebuilt forms, so a lower form may exist."}, "known_errors": ["This sort of step missed our check against measurements. Against 6 measured segregation enthalpies on Si(001) and Ge(001), r²SCAN+rVV10 was off by 0.29 eV on average (53% of their mean size), and too low in 4. On the same structures the error was 0.30 eV (53%) in HSE06-D3(BJ), 0.26 eV (47%) in rev-vdW-DF2, 0.28 eV (51%) in RPBE. Of 9 differences over 0.3 eV between those cases, r²SCAN+rVV10 had the right sign in 8, and was off by 0.39 eV (72%) on average. The references are all one laboratory's, from growth that may not have reached equilibrium, and no compound was checked.", "On our structures, mostly of non-metals, VASP's single points repeated 133 of r²SCAN+rVV10's barriers to 0.008 eV on average (1% of their mean size), and 159 reaction energies to 0.012 eV (1%). A finer k-mesh moved such values by under 0.01 eV on average (under 1%), and by 0.17 eV at most.", "Segregation energies can depend more on the k-mesh than that average, where the dopant gives a carrier. A dopant can also give its carrier to the surface's own states, and its energy then needn't have levelled off by the deep reference's layer.", "Energies are electronic ones, extrapolated to no smearing, with no zero-point, thermal or entropy terms and no spin–orbit coupling. They hold for this slab and coverage, and the slab's size wasn't varied for this case."], "values": [{"quantity": "segregation energy to the top atomic layer", "definition": "The neutral slab's energy with the Ga atom there, less that with it in the sixth atomic layer, so it's negative where the shallower site is favoured. There is one Ga atom to 123 Å² of the face, so neither state is the dilute bulk's.", "eV": {"r²SCAN+rVV10": -0.33, "HSE06-D3(BJ)": -0.36, "rev-vdW-DF2": -0.37, "RPBE": -0.41, "ωB97M-V": -0.31}, "agreement": "The slab's 4 methods with dispersion agree on the sign, and span 0.06 eV, or 18% of r²SCAN+rVV10's value. RPBE, without dispersion, has the same sign as r²SCAN+rVV10."}, {"quantity": "segregation energy to the second atomic layer", "definition": "As for the value before, at this site.", "eV": {"r²SCAN+rVV10": 0.09, "HSE06-D3(BJ)": 0.08, "rev-vdW-DF2": 0.08, "RPBE": 0.05, "ωB97M-V": 0.09}, "agreement": "The slab's 4 methods with dispersion agree on the sign, and span 0.01 eV. RPBE, without dispersion, has the same sign as r²SCAN+rVV10."}, {"quantity": "segregation energy to the third atomic layer", "definition": "As for the value before, at this site.", "eV": {"r²SCAN+rVV10": -0.04, "HSE06-D3(BJ)": -0.03, "rev-vdW-DF2": -0.04, "RPBE": -0.03, "ωB97M-V": -0.03}, "agreement": "The slab's 4 methods with dispersion agree on the sign, and span 0.01 eV."}, {"quantity": "segregation energy to the fourth atomic layer", "definition": "As for the value before, at this site.", "eV": {"r²SCAN+rVV10": -0.01, "HSE06-D3(BJ)": -0.01, "rev-vdW-DF2": -0.01, "RPBE": -0.01, "ωB97M-V": -0.01}, "agreement": "The slab's 4 methods with dispersion agree on the sign, and span 0.00 eV."}], "states": {"about": "All of these are r²SCAN+rVV10's, unless a key names another method. An atom's number is its place in the cell, and a bonded neighbour is any atom within about 1.3 times the sum of the covalent radii, which at a saddle can be a mere contact. A slab's gap and edges are those of the whole thin slab at its k-points, surface states and underside included, so they aren't the material's own. Those points omit Γ, so they can overstate even the slab's gap, and serve only to compare states. The dipole is the whole cell's, and is positive where its positive end is on top.", "each": [{"state": "Ga in the top atomic layer", "formula": "Al₇₉GaN₈₀H₁₆", "forms_relaxed_by_dft": 1, "bonded_neighbours_Å": {"Ga2": "N6 1.81, N22 1.89, N23 1.89"}, "bader_charges_e": {"Ga2": 1.55}, "gap_eV": {"r²SCAN+rVV10": 3.39, "HSE06-D3(BJ)": 4.16}, "band_edges_from_the_vacuum_eV": {"r²SCAN+rVV10": {"highest_filled": -5.85, "lowest_empty": -2.47}, "HSE06-D3(BJ)": {"highest_filled": -6.33, "lowest_empty": -2.17}}, "dipole_e_Å": 0.94, "positions_Å": "Ga2 4.66 2.63 18.93; N6 4.66 4.43 19.12; N22 3.08 1.84 18.25; N23 6.23 1.84 18.25"}, {"state": "Ga in the second atomic layer", "formula": "Al₇₉GaN₈₀H₁₆", "forms_relaxed_by_dft": 1, "bonded_neighbours_Å": {"Ga18": "N14 1.88, N13 1.88, N22 1.96, N46 2.03"}, "bader_charges_e": {"Ga18": 1.67}, "gap_eV": {"r²SCAN+rVV10": 3.41, "HSE06-D3(BJ)": 4.14}, "band_edges_from_the_vacuum_eV": {"r²SCAN+rVV10": {"highest_filled": -5.79, "lowest_empty": -2.39}, "HSE06-D3(BJ)": {"highest_filled": -6.27, "lowest_empty": -2.13}}, "dipole_e_Å": 0.95, "positions_Å": "N13 1.51 -0.65 19.16; N14 4.70 -0.65 19.16; Ga18 3.10 -0.05 18.37; N22 3.10 1.90 18.27; N46 3.10 -0.62 16.43"}, {"state": "Ga in the third atomic layer", "formula": "Al₇₉GaN₈₀H₁₆", "forms_relaxed_by_dft": 1, "bonded_neighbours_Å": {"Ga34": "N53 1.92, N54 1.92, N38 1.93, N22 2.01"}, "bader_charges_e": {"Ga34": 1.64}, "gap_eV": {"r²SCAN+rVV10": 3.47, "HSE06-D3(BJ)": 4.21}, "band_edges_from_the_vacuum_eV": {"r²SCAN+rVV10": {"highest_filled": -5.84, "lowest_empty": -2.37}, "HSE06-D3(BJ)": {"highest_filled": -6.32, "lowest_empty": -2.11}}, "dipole_e_Å": 0.96, "positions_Å": "N22 3.10 1.84 18.33; Ga34 3.10 2.50 16.43; N38 3.10 4.43 16.46; N53 1.52 1.86 15.54; N54 4.69 1.86 15.54"}, {"state": "Ga in the fourth atomic layer", "formula": "Al₇₉GaN₈₀H₁₆", "forms_relaxed_by_dft": 1, "bonded_neighbours_Å": {"Ga50": "N47 1.92, N46 1.92, N78 1.95, N54 1.96"}, "bader_charges_e": {"Ga50": 1.66}, "gap_eV": {"r²SCAN+rVV10": 3.48, "HSE06-D3(BJ)": 4.22}, "band_edges_from_the_vacuum_eV": {"r²SCAN+rVV10": {"highest_filled": -5.84, "lowest_empty": -2.37}, "HSE06-D3(BJ)": {"highest_filled": -6.33, "lowest_empty": -2.11}}, "dipole_e_Å": 0.96, "positions_Å": "N46 3.07 -0.62 16.49; N47 6.25 -0.62 16.49; Ga50 4.66 -0.02 15.59; N54 4.66 1.93 15.56; N78 4.66 -0.62 13.73"}, {"state": "Ga in the sixth atomic layer", "formula": "Al₇₉GaN₈₀H₁₆", "forms_relaxed_by_dft": 1, "bonded_neighbours_Å": {"Ga82": "N110 1.93, N77 1.93, N78 1.93, N86 1.95"}, "bader_charges_e": {"Ga82": 1.66}, "gap_eV": {"r²SCAN+rVV10": 3.48, "HSE06-D3(BJ)": 4.22}, "band_edges_from_the_vacuum_eV": {"r²SCAN+rVV10": {"highest_filled": -5.84, "lowest_empty": -2.36}, "HSE06-D3(BJ)": {"highest_filled": -6.33, "lowest_empty": -2.11}}, "dipole_e_Å": 0.96, "positions_Å": "N77 1.51 -0.62 13.80; N78 4.69 -0.62 13.80; Ga82 3.10 -0.01 12.89; N86 3.10 1.94 12.88; N110 3.10 -0.62 11.05"}]}, "run_times": ["r²SCAN+rVV10 relaxation in our DFT code, with the learned potential PET-MAD choosing the steps, 5 runs (176 atoms): 88 to 122 s each on 16 vCPUs (AMD EPYC).", "r²SCAN+rVV10 single point in our DFT code, with a search for lower electronic states, 5 runs (176 atoms): 159 to 322 s each on 16 vCPUs (AMD EPYC, Intel Xeon).", "rev-vdW-DF2 single point in our DFT code, with a search for lower electronic states, 5 runs (176 atoms): 91 to 141 s each on 16 vCPUs (AMD EPYC, Intel Xeon).", "RPBE single point in our DFT code, with a search for lower electronic states, 5 runs (176 atoms): 93 to 104 s each on 16 vCPUs (AMD EPYC).", "HSE06-D3(BJ) single point in our DFT code, with a search for lower electronic states, 5 runs (176 atoms): 25 to 32 s each on one H200.", "ωB97M-V single point in our DFT code, with a search for lower electronic states, 5 runs (176 atoms): 61 to 74 s each on one H200."]}